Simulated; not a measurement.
{"material": "amorphous La₀.₉Zr₀.₁O₁.₅₅ on 4H-SiC", "family": "amorphous insulators on GaN and silicon carbide", "design": {"channel": "4H-SiC", "host": "La", "guest": "Zr", "share": 0.1, "nitrogen": 0}, "what": "one cell of amorphous La₀.₉Zr₀.₁O₁.₅₅", "formula": "La32Zr4O56", "method": "Quenched from the melt with the learned potential PET-MAD, which also gave the vibrations, and relaxed with its cell in r²SCAN (our DFT code). The gap with vibrations is from one snapshot, so its difference from the gap at rest is noisy. A gap is at Γ. It passes over one filled level for every 20 anions, and up to as many empty ones that are spread over fewer than ten atoms. The optical permittivity is from r²SCAN in VASP.", "check_against_measurements": {"summary": "Barriers for holes were compared with 18 photoemission values from three groups, mostly of simple oxides on GaN. A change of insulator within one group's values was 0.63 eV off, against 1.03 eV for predicting no change, but among the metal oxides alone it was hardly better than predicting no change. Barriers for electrons failed the same check (1.6 eV off, no better than no change), and oxynitrides, the interface's own dipole and the other properties are unchecked.", "properties": {"barrier for holes": {"bar": "missed, with an error in a change of 0.63 eV, where 0.5 was allowed and predicting no change gives 1.03", "least_change_taken_as_resolved": "0.65 eV"}}, "failed": {"barrier for electrons": "an error in a change of 1.63 eV, against a bar of 0.50 and 1.60 for predicting no change"}}, "known_limit": "Against 12 measured cases on GaN and SiC, ten of this method's conduction edges were within about 0.8 eV, as often high as low. MgO's was about 3 eV too low, and that of an oxide of Al and Ti 1.5 eV too high. So a change in the barrier for electrons between insulators was no better than predicting none.", "caveats": ["By our own rule, a cell is partly crystallised if its cations' strongest Bragg peak is over half a perfect crystal's. Glassy ones have 0.15 to 0.4 of it, and some lie between.", "The hybrid's gaps of these glasses can miss those of real films by about 2 eV either way. Silica's is 9.9 eV against a measured 8.9 (Afanas'ev and Stesmans, 2000), and MgO's barriers on GaN are 2.3 eV for holes and 0.1 for electrons, against a measured 1.2 and 2.8 (Supardan and colleagues, 2019)."], "quench_ps": 13.8, "partly_crystallised": true, "density_g_cm3": 6.231, "optical_permittivity_zz": 4.333, "gap_ev": {"r2scan": 3.941, "hse06": 4.937, "dielectric_dependent_pbe0": 5.512, "dielectric_dependent_pbe0_with_vibrations": 5.171}, "cations": {"La": {"anions_around": 6.844, "median_bond_angstrom": 2.481}, "Zr": {"anions_around": 5.25, "median_bond_angstrom": 2.075}}, "largest_force_left_ev_angstrom": 0.025, "structure_from_learned_potential": {"lattice_angstrom": [[11.449, 0.0, 0.0], [0.0, 11.449, 0.0], [0.0, 0.0, 11.449]], "sites_fractional": [["La", 0.2038, 0.6957, 0.9896], ["O", 0.4032, 0.7262, 0.0618], ["O", 0.0528, 0.4785, 0.3591], ["La", 0.4499, 0.3591, 0.9318], ["La", 0.6196, 0.1059, 0.9231], ["O", 0.1219, 0.6127, 0.5812], ["La", 0.0669, 0.1477, 0.6351], ["O", 0.5537, 0.5374, 0.408], ["O", 0.2026, 0.9132, 0.0321], ["O", 0.5692, 0.3035, 0.1953], ["O", 0.6548, 0.9573, 0.7593], ["La", 0.139, 0.7675, 0.7017], ["O", 0.457, 0.014, 0.5573], ["O", 0.8845, 0.0212, 0.6036], ["La", 0.7237, 0.4288, 0.0908], ["La", 0.536, 0.9429, 0.3677], ["O", 0.7787, 0.1718, 0.7841], ["La", 0.236, 0.4046, 0.4123], ["La", 0.7023, 0.8004, 0.0931], ["O", 0.8041, 0.4401, 0.3582], ["O", 0.0694, 0.6099, 0.8445], ["La", 0.1728, 0.3933, 0.0893], ["O", 0.7613, 0.6257, 0.1777], ["O", 0.7213, 0.7193, 0.8956], ["O", 0.5326, 0.7242, 0.6993], ["O", 0.3354, 0.4164, 0.2185], ["O", 0.3099, 0.8966, 0.3601], ["La", 0.7047, 0.3858, 0.7497], ["La", 0.2184, 0.1118, 0.9115], ["La", 0.3994, 0.2294, 0.6185], ["La", 0.6248, 0.3427, 0.3972], ["Zr", 0.2791, 0.9551, 0.5292], ["O", 0.2134, 0.1204, 0.4877], ["O", 0.4393, 0.9916, 0.9314], ["La", 0.9688, 0.6057, 0.2141], ["O", 0.9506, 0.7331, 0.0311], ["O", 0.0274, 0.0817, 0.8308], ["La", 0.7214, 0.7539, 0.6689], ["La", 0.3952, 0.9224, 0.108], ["La", 0.1662, 0.4326, 0.7574], ["O", 0.3202, 0.4244, 0.6062], ["O", 0.9593, 0.4165, 0.1232], ["O", 0.4877, 0.199, 0.7976], ["La", 0.4252, 0.597, 0.5735], ["O", 0.1576, 0.2665, 0.2741], ["O", 0.6821, 0.1013, 0.371], ["O", 0.0686, 0.1275, 0.0768], ["O", 0.8189, 0.0182, 0.0099], ["O", 0.6087, 0.9984, 0.1426], ["La", 0.1714, 0.0682, 0.2855], ["La", 0.0017, 0.9339, 0.0974], ["Zr", 0.898, 0.6456, 0.8871], ["O", 0.5647, 0.7707, 0.2604], ["O", 0.2456, 0.9782, 0.709], ["O", 0.2307, 0.2306, 0.7368], ["O", 0.3189, 0.593, 0.395], ["O", 0.8057, 0.2303, 0.1486], ["La", 0.6909, 0.0868, 0.6013], ["La", 0.7093, 0.6575, 0.3745], ["La", 0.8667, 0.9693, 0.8096], ["La", 0.9453, 0.5202, 0.5287], ["O", 0.6547, 0.3107, 0.9428], ["O", 0.4201, 0.2807, 0.4006], ["O", 0.9348, 0.0866, 0.3045], ["O", 0.1057, 0.8881, 0.5209], ["O", 0.0278, 0.3461, 0.6124], ["O", 0.2913, 0.4957, 0.936], ["O", 0.5447, 0.5185, 0.0487], ["O", 0.3282, 0.2389, 0.0508], ["O", 0.0974, 0.3177, 0.9142], ["O", 0.8161, 0.8966, 0.2272], ["La", 0.4359, 0.9009, 0.7498], ["La", 0.1737, 0.7283, 0.3927], ["La", 0.434, 0.593, 0.2189], ["Zr", 0.7608, 0.0721, 0.2121], ["O", 0.0682, 0.8697, 0.2729], ["O", 0.3161, 0.7813, 0.573], ["O", 0.3157, 0.7378, 0.8197], ["O", 0.9182, 0.7708, 0.7531], ["O", 0.6937, 0.8496, 0.4824], ["O", 0.6216, 0.277, 0.5865], ["La", 0.9275, 0.2315, 0.9642], ["La", 0.4984, 0.6428, 0.8907], ["O", 0.8336, 0.4826, 0.8961], ["La", 0.9137, 0.908, 0.4207], ["O", 0.1702, 0.6089, 0.1666], ["La", 0.9487, 0.2991, 0.2902], ["Zr", 0.4078, 0.2531, 0.2213], ["O", 0.9194, 0.6948, 0.4042], ["O", 0.5252, 0.4779, 0.7752], ["O", 0.7589, 0.5624, 0.6151], ["O", 0.3755, 0.081, 0.2411]]}, "structure_after_r2scan": {"lattice_angstrom": [[12.166, -0.1, -0.119], [-0.1, 10.811, -0.304], [-0.119, -0.304, 11.572]], "sites_fractional": [["La", 0.1945, 0.7196, 0.0088], ["O", 0.3724, 0.7363, 0.0811], ["O", 0.0363, 0.4724, 0.353], ["La", 0.4445, 0.3268, 0.9492], ["La", 0.6611, 0.0882, 0.9292], ["O", 0.1139, 0.64, 0.5534], ["La", 0.0613, 0.159, 0.631], ["O", 0.5585, 0.5728, 0.4058], ["O", 0.2155, 0.9454, 0.0443], ["O", 0.5604, 0.3226, 0.2192], ["O", 0.6616, 0.9524, 0.739], ["La", 0.1525, 0.7823, 0.7019], ["O", 0.4455, 0.0322, 0.5728], ["O", 0.8941, 0.0549, 0.5871], ["La", 0.7045, 0.4131, 0.1186], ["La", 0.4915, 0.9629, 0.3742], ["O", 0.7941, 0.1752, 0.7953], ["La", 0.2058, 0.3988, 0.4368], ["La", 0.7046, 0.7807, 0.0422], ["O", 0.79, 0.4045, 0.3228], ["O", 0.0903, 0.627, 0.8377], ["La", 0.1783, 0.392, 0.1027], ["O", 0.7589, 0.6222, 0.1633], ["O", 0.7477, 0.652, 0.8646], ["O", 0.5235, 0.7109, 0.6987], ["O", 0.329, 0.4207, 0.2271], ["O", 0.29, 0.926, 0.3762], ["La", 0.7014, 0.3941, 0.7662], ["La", 0.2136, 0.1126, 0.9069], ["La", 0.4173, 0.2682, 0.6325], ["La", 0.6371, 0.3754, 0.4294], ["Zr", 0.2721, 0.9917, 0.5463], ["O", 0.234, 0.1729, 0.5373], ["O", 0.5447, 0.8255, 0.9356], ["La", 0.9573, 0.6098, 0.2035], ["O", 0.9547, 0.7276, 0.0174], ["O", 0.0302, 0.071, 0.8194], ["La", 0.7058, 0.7248, 0.6728], ["La", 0.4322, 0.9401, 0.0649], ["La", 0.1907, 0.4424, 0.7795], ["O", 0.3099, 0.4508, 0.6149], ["O", 0.9474, 0.4128, 0.1033], ["O", 0.4604, 0.0758, 0.9049], ["La", 0.4147, 0.6142, 0.5512], ["O", 0.158, 0.2508, 0.2898], ["O", 0.6468, 0.1076, 0.3771], ["O", 0.0397, 0.1438, 0.0939], ["O", 0.8154, 0.948, 0.9612], ["O", 0.6186, 0.0029, 0.1149], ["La", 0.1986, 0.053, 0.2308], ["La", 0.96, 0.9498, 0.1011], ["Zr", 0.9203, 0.6302, 0.8641], ["O", 0.548, 0.7963, 0.2638], ["O", 0.2501, 0.9941, 0.7252], ["O", 0.3114, 0.2655, 0.7995], ["O", 0.3097, 0.6071, 0.3856], ["O", 0.7904, 0.1908, 0.1204], ["La", 0.6989, 0.0762, 0.5859], ["La", 0.7041, 0.7041, 0.3492], ["La", 0.8779, 0.9602, 0.7744], ["La", 0.9447, 0.5334, 0.5243], ["O", 0.6437, 0.3044, 0.944], ["O", 0.4265, 0.3043, 0.4223], ["O", 0.8903, 0.0916, 0.3178], ["O", 0.1051, 0.9319, 0.5322], ["O", 0.0595, 0.3621, 0.5908], ["O", 0.292, 0.497, 0.9564], ["O", 0.5376, 0.5258, 0.0545], ["O", 0.3125, 0.2223, 0.0781], ["O", 0.1118, 0.3088, 0.9068], ["O", 0.7976, 0.8897, 0.2194], ["La", 0.4466, 0.9072, 0.7525], ["La", 0.1723, 0.7401, 0.3864], ["La", 0.4346, 0.605, 0.2195], ["Zr", 0.7341, 0.0678, 0.2325], ["O", 0.0591, 0.8797, 0.2616], ["O", 0.3129, 0.8009, 0.5781], ["O", 0.3089, 0.7518, 0.8291], ["O", 0.9173, 0.7423, 0.7239], ["O", 0.7225, 0.8594, 0.5002], ["O", 0.621, 0.272, 0.6082], ["La", 0.9324, 0.26, 0.9413], ["La", 0.4589, 0.6291, 0.8941], ["O", 0.8916, 0.4479, 0.8398], ["La", 0.9256, 0.9156, 0.4209], ["O", 0.1481, 0.6097, 0.1659], ["La", 0.9535, 0.2815, 0.2613], ["Zr", 0.4115, 0.2676, 0.2507], ["O", 0.9056, 0.6954, 0.3936], ["O", 0.5076, 0.4296, 0.7833], ["O", 0.7477, 0.5243, 0.59], ["O", 0.4015, 0.0759, 0.2404]]}, "run_times": ["r²SCAN and HSE06 on the channel's crystal in our DFT code (8 atoms): 8 s on 16 vCPUs (Intel Xeon).", "melt, quench and vibrations of the glass with PET-MAD, 6 runs (92 atoms): 1,346 to 2,226 s each on 4 vCPUs (AMD EPYC).", "r²SCAN relaxation of the glass in our DFT code, 6 runs (92 atoms): 296 to 988 s each on 16 vCPUs (AMD EPYC, Intel Xeon).", "levels of the glass in our DFT code, once with HSE06 and twice with dielectric-dependent PBE0, 6 runs (92 atoms): 270 to 587 s each on 16 vCPUs (AMD EPYC, Intel Xeon).", "melt and quench of the insulator on the channel with PET-MAD, 10 runs (264 atoms): 1,138 to 2,673 s each on 16 vCPUs (AMD EPYC).", "r²SCAN relaxation of the stack in our DFT code, 10 runs (360 atoms): 321 to 1,353 s each on 16 vCPUs (Intel Xeon)."]}